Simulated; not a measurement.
{"title": "Oxidant's insertion, on hydroxylated α-Al₂O₃(0001), with 15.3 bridging OH per nm²: first AlEt₃ monomer binds at O–H and loses Et as C₂H₆; and in this step N₂O puts one oxygen into the grafted atom's bond to Et", "sort": "oxidant's insertion", "process": "Steps of this sort occur in a co-reactant's half-cycle of atomic layer deposition. These molecules and this surface are one of many combinations that were calculated for comparison, and need not be a working process.", "equation": "O–AlEt₂* + N₂O → O–AlEt(OEt)* + N₂", "notation": "A star marks what is bound to the surface. The atoms before a grafted atom count the surface's hydrogens that its ligands have taken, and it may be bonded to more. Et is ethyl.", "surface": "hydroxylated α-Al₂O₃(0001), with 15.3 bridging OH per nm², carrying the product of O–H* + AlEt₃ → O–AlEt₂* + C₂H₆. Its Al atom is bonded to one O and one OH of the face's own", "molecules": ["AlEt₃, triethylaluminium", "N₂O, nitrous oxide"], "series": [{"series": "on several surfaces: first AlEt₃ monomer binds at X–H and loses Et as C₂H₆; and in this step N₂O puts one oxygen into the grafted atom's bond to Et", "what_changes": "the surface", "here": "hydroxylated α-Al₂O₃(0001), with 15.3 bridging OH per nm²"}, {"series": "on hydroxylated α-Al₂O₃(0001), with 15.3 bridging OH per nm²: first AlL₃ binds at O–H and loses L as HL; and in this step N₂O puts one oxygen into the grafted atom's bond to L", "what_changes": "the ligand L", "here": "Et"}, {"series": "on hydroxylated α-Al₂O₃(0001), with 15.3 bridging OH per nm²: first AlEt₃ monomer binds at O–H and loses Et as C₂H₆; and in this step a molecule puts one oxygen into the grafted atom's bond to Et", "what_changes": "the molecule", "here": "N₂O"}], "method": {"slab": "The slab was cut from the bulk crystal, with 4 Al–O₃–Al layers, of which the lowest is held. Each outer Al was replaced by three H. Its back is bare and relaxed. The cell has r²SCAN+rVV10's own lattice constants. For this record DFT relaxed all but the 35 held atoms of the slab's 168 (Al₅₀C₄H₃₀O₈₄), in a periodic cell of 12.58 by 12.58 Å at 120° (1.37 nm²) that is 25 Å high. Any DFT that went into making the slab beforehand, as for its lattice constants, was done in our DFT code, another plane-wave PAW code.", "dft": "Plane-wave PAW DFT in VASP 6.6.1, with a cutoff of 500 eV, the Γ point alone, Gaussian smearing of 0.01 eV and a dipole correction. Each gas is one molecule in a box, at the same cutoff. The PAW datasets are VASP's Al, C_GW_new, H_GW, N_GW_new and O_GW_new, whose projectors are applied in real space on slabs. Structures were converged on r²SCAN+rVV10's own forces, to 0.03 eV/Å unless a doubt says otherwise, by our optimiser, in which a learned potential only chooses the next point, or for some of this step's minima by a preconditioned L-BFGS on DFT's forces alone. Each energy is then a single point from a fresh start, with its total moment held at a whole number. Where a closed shell on a slab had orbitals that polarise easily, or a narrow gap, a start with opposed moments was tried too, and a triplet if that won, if the gap was narrow or, in r²SCAN+rVV10, if one atom had filled and empty levels close together. A molecule with a small gap was tried at other total moments. Other methods began from r²SCAN+rVV10's moments, and on a slab kept an open shell's total. The lowest state is given, and that search can miss a lower one. The values in HSE06-D3(BJ), rev-vdW-DF2 and RPBE are such single points on r²SCAN+rVV10's structures, and not those methods' own minima or saddles. RPBE has no dispersion term, so can put a state that dispersion binds, as it does a large adsorbed molecule, far too high. The values on a finer k-mesh are single points on the same structures. Short launches in RPBE start each run, seed its spins, and print the charges of r²SCAN+rVV10's orbitals, which they then hold still. Their energies and forces, of which VASP can warn, aren't used.", "search": "Paths were searched with the potential PET-MAD (PET-MAD-S 1.6, learned from r²SCAN without spin), with D3(BJ) added. From 2 choices of reacting atoms it relaxed 224 poses with the bonds half made, tried to climb from 32 of them to saddles, and drove the bonds from 20 other starts, and found 5 paths, repeats included. A second learned potential made 147 further searches for saddles and relaxed 200 poses of the adsorbed gas. 6 of the lowest paths were then tried in DFT. The record gives one that runs downhill from the gas if there is one, and otherwise the lowest, preferring those without side reactions. Each saddle has a negative curvature in DFT, and was followed down on both sides. A lower path, or another reaction altogether, may exist. Any barrier between the gas and the path's start wasn't searched for in DFT.", "zero_point_terms": "They are harmonic, from the vibrations of 17 atoms at and around the reacting bonds, with all the others held. Each is for r²SCAN+rVV10's own states, and needn't suit a method whose value is between others. DFT's are from central differences of 0.03 Å, which soften the turning of an X–H, so that a free H₂'s or HF's reads up to about 200i cm⁻¹. "}, "known_errors": ["This sort of step hasn't been checked against measurements. Where 17 of our saddles' energies from the gas were set against experiments, mostly for small molecules on silicon and metals, r²SCAN+rVV10 was off by 0.38 eV on average (70% of their mean size), and too low in 16. On the same structures the error was 0.30 eV (55%) in rev-vdW-DF2, 0.28 eV (51%) in RPBE. These checks, and any counts of repeated searches, are from calculations in our DFT code, another code. On our DFT code's structures for 81 cases, VASP's barriers and energies differed from that code's by a mean 0.016 eV in r²SCAN+rVV10 (1.4% of their mean size), by 0.009 eV or less in HSE06-D3(BJ) and RPBE (under 1%), and by 0.031 eV in rev-vdW-DF2 (3%). In the 38 quickest of 64 cases that were repeated whole, r²SCAN+rVV10's values differed by a median 0.013 eV (1%). But three of those searches ended with another path or site, and had values up to fourfold, or 1.5 eV, apart.", "In 97 random steps of this kind, searched with one potential, a second search with twice the tries found a path more than 0.1 eV lower, or one with no barrier, in 16, where barriers averaged 0.9 eV. Three slower ones hadn't ended, and neither search can find a mechanism that wasn't among its routes.", "In our DFT code, a finer k-mesh moved barriers and reaction energies by under 0.01 eV on average (under 1%), and by 0.17 eV at most.", "Energies are electronic ones, extrapolated to no smearing, with no zero-point, thermal or entropy terms and no spin–orbit coupling. They hold for this slab and coverage, and the slab's size wasn't varied for this case."], "reacting_bonds": {"site_and_mechanism": "with the oxygen entering the bond", "bonds_to_form": ["Al154–O171", "C156–O171"], "bonds_to_break": ["Al154–C156", "O171–N170"]}, "outcome": "Two saddles were found on the path.", "values": [{"quantity": "barrier", "definition": "The energy of saddle 1 less that of the adsorbed complex. It's the path's largest rise from a minimum to a later saddle. The path itself starts 0.17 eV above the latter, and no barrier between those two was calculated. In rev-vdW-DF2 and RPBE, another of the path's saddles or minima gives a larger value, which is the one given.", "eV": {"r²SCAN+rVV10": 1.2, "HSE06-D3(BJ)": 1.6, "rev-vdW-DF2": 1.31, "RPBE": 1.78, "r²SCAN+rVV10 on a finer k-mesh": 1.21}, "agreement": "The slab's 3 methods with dispersion span 0.40 eV, or 33% of r²SCAN+rVV10's value.", "zero_point_term_to_add_eV": {"r²SCAN+rVV10": -0.1}}, {"quantity": "saddle's energy from the gas", "definition": "The energy of saddle 1 less that of the reactants apart. It's negative where the saddle lies below the gas's level. In rev-vdW-DF2 and RPBE, another of the path's saddles or minima gives a larger value, which is the one given.", "eV": {"r²SCAN+rVV10": 0.84, "HSE06-D3(BJ)": 1.24, "rev-vdW-DF2": 1.0, "RPBE": 1.85, "r²SCAN+rVV10 on a finer k-mesh": 0.84}, "agreement": "The slab's 3 methods with dispersion agree on the sign, and span 0.40 eV, or 48% of r²SCAN+rVV10's value. RPBE, without dispersion, has the same sign as r²SCAN+rVV10.", "zero_point_term_to_add_eV": {"r²SCAN+rVV10": -0.08}}, {"quantity": "reverse barrier", "definition": "The energy of saddle 1 less that of the path's end. It's the largest such rise on the way back from the path's end. In rev-vdW-DF2 and RPBE, another of the path's saddles or minima gives a larger value, which is the one given.", "eV": {"r²SCAN+rVV10": 4.45, "HSE06-D3(BJ)": 4.89, "rev-vdW-DF2": 4.4, "RPBE": 4.85, "r²SCAN+rVV10 on a finer k-mesh": 4.45}, "agreement": "The slab's 3 methods with dispersion span 0.49 eV, or 11% of r²SCAN+rVV10's value.", "zero_point_term_to_add_eV": {"r²SCAN+rVV10": -0.09}}, {"quantity": "largest rise", "definition": "Each method's own largest rise from one state to a later one, between the reactants and the products, among the states that it calculated. In r²SCAN+rVV10 it's from the adsorbed complex to saddle 1.", "eV": {"r²SCAN+rVV10": 1.2, "HSE06-D3(BJ)": 1.6, "rev-vdW-DF2": 1.31, "RPBE": 1.85, "r²SCAN+rVV10 on a finer k-mesh": 1.21}, "agreement": "The slab's 3 methods with dispersion span 0.40 eV, or 33% of r²SCAN+rVV10's value.", "zero_point_term_to_add_eV": {"r²SCAN+rVV10": -0.1}}, {"quantity": "adsorption energy", "definition": "The energy of the adsorbed complex less that of the reactants apart. It's negative where the gas binds, before it reacts. Only places near the reacting sites were searched.", "eV": {"r²SCAN+rVV10": -0.37, "HSE06-D3(BJ)": -0.36, "rev-vdW-DF2": -0.32, "RPBE": 0.06, "r²SCAN+rVV10 on a finer k-mesh": -0.37}, "agreement": "The slab's 3 methods with dispersion agree on the sign, and span 0.05 eV, or 14% of r²SCAN+rVV10's value. RPBE, without dispersion, has the opposite sign to r²SCAN+rVV10.", "zero_point_term_to_add_eV": {"r²SCAN+rVV10": 0.02}}, {"quantity": "reaction energy", "definition": "The energy of the products apart less that of the reactants apart. It's negative where the step releases energy. The surface after was relaxed from this path's end, and may not be in its lowest form.", "eV": {"r²SCAN+rVV10": -3.44, "HSE06-D3(BJ)": -3.46, "rev-vdW-DF2": -3.24, "RPBE": -3.12, "r²SCAN+rVV10 on a finer k-mesh": -3.44}, "agreement": "The slab's 3 methods with dispersion agree on the sign, and span 0.22 eV, or 6% of r²SCAN+rVV10's value. RPBE, without dispersion, has the same sign as r²SCAN+rVV10.", "zero_point_term_to_add_eV": {"r²SCAN+rVV10": 0.0}}, {"quantity": "reaction energy to the lowest product found", "definition": "The same equation's energy, to the lowest product of a separate search over sites and conformers, which a learned potential proposed and DFT relaxed. No path to that product was calculated. This case's series take this value. Its route or site, before it relaxed: with the oxygen entering the bond. In it Al154 is bonded to O171, O114, O128 and C163; C156 is bonded to H160, H161, O171 and C155; O171 is bonded to C156 and Al154.", "eV": {"r²SCAN+rVV10": -3.79, "HSE06-D3(BJ)": -3.84, "rev-vdW-DF2": -3.6, "RPBE": -3.4, "r²SCAN+rVV10 on a finer k-mesh": -3.79}, "agreement": "The slab's 3 methods with dispersion agree on the sign, and span 0.24 eV, or 6% of r²SCAN+rVV10's value. RPBE, without dispersion, has the same sign as r²SCAN+rVV10."}, {"quantity": "reaction energy before anything leaves", "definition": "The energy of the path's end less that of the reactants apart.", "eV": {"r²SCAN+rVV10": -3.62, "HSE06-D3(BJ)": -3.65, "rev-vdW-DF2": -3.4, "RPBE": -3.0, "r²SCAN+rVV10 on a finer k-mesh": -3.62}, "agreement": "The slab's 3 methods with dispersion agree on the sign, and span 0.25 eV, or 7% of r²SCAN+rVV10's value. RPBE, without dispersion, has the same sign as r²SCAN+rVV10.", "zero_point_term_to_add_eV": {"r²SCAN+rVV10": 0.0}}, {"quantity": "desorption energy of what leaves", "definition": "The energy of the products apart less that of the path's end. It includes the surface's relaxation afterwards, and no barrier to it was searched for.", "eV": {"r²SCAN+rVV10": 0.18, "HSE06-D3(BJ)": 0.18, "rev-vdW-DF2": 0.16, "RPBE": -0.11, "r²SCAN+rVV10 on a finer k-mesh": 0.18}, "agreement": "The slab's 3 methods with dispersion agree on the sign, and span 0.02 eV, or 11% of r²SCAN+rVV10's value. RPBE, without dispersion, has the opposite sign to r²SCAN+rVV10.", "zero_point_term_to_add_eV": {"r²SCAN+rVV10": 0.0}}], "rate_constants": {"about": "log₁₀ of rates in s⁻¹ over one saddle at one site, by harmonic transition-state theory. Each takes its method's energies, and r²SCAN+rVV10's quantum vibrations of the atoms that the zero-point terms cover, with those under 50 cm⁻¹ raised to that. The spread is that of the methods with dispersion. It isn't the whole error, since tunnelling, other paths, anharmonic motion and the other atoms' entropy are left out. None is given where a barrier is too low for the theory, or from a molecule that the method binds by under 3kT. They haven't been checked against measurements, and aren't rates of growth or etching.", "tables": [{"of": "From the gas over saddle 1. It's for a free site and an ideal gas at 1 Torr, and holds while adsorbed molecules mostly desorb again. None is given where they would mostly fill the site. In rev-vdW-DF2 and RPBE another saddle or minimum gives a larger rise, so there the step is probably slower.", "rates": [{"celsius": 100, "log10_per_second": {"r²SCAN+rVV10": -8.8, "HSE06-D3(BJ)": -14.2, "rev-vdW-DF2": -9.5, "RPBE": -21.7}, "spread_in_decades": 5.4}, {"celsius": 200, "log10_per_second": {"r²SCAN+rVV10": -6.5, "HSE06-D3(BJ)": -10.8, "rev-vdW-DF2": -7.1, "RPBE": -16.7}, "spread_in_decades": 4.3}, {"celsius": 300, "log10_per_second": {"r²SCAN+rVV10": -5.0, "HSE06-D3(BJ)": -8.5, "rev-vdW-DF2": -5.5, "RPBE": -13.4}, "spread_in_decades": 3.5}, {"celsius": 400, "log10_per_second": {"r²SCAN+rVV10": -3.9, "HSE06-D3(BJ)": -6.9, "rev-vdW-DF2": -4.3, "RPBE": -11.0}, "spread_in_decades": 3.0}]}, {"of": "From the adsorbed complex over saddle 1. The molecule can desorb instead, so this doesn't rank gases by how readily they react. In rev-vdW-DF2 and RPBE another saddle or minimum gives a larger rise, so there the step is probably slower.", "rates": [{"celsius": 100, "log10_per_second": {"r²SCAN+rVV10": -3.6, "HSE06-D3(BJ)": -8.9, "rev-vdW-DF2": -3.7, "RPBE": null}, "spread_in_decades": 5.3}, {"celsius": 200, "log10_per_second": {"r²SCAN+rVV10": -0.4, "HSE06-D3(BJ)": -4.6, "rev-vdW-DF2": -0.5, "RPBE": null}, "spread_in_decades": 4.2}, {"celsius": 300, "log10_per_second": {"r²SCAN+rVV10": 1.7, "HSE06-D3(BJ)": -1.8, "rev-vdW-DF2": 1.6, "RPBE": null}, "spread_in_decades": 3.5}, {"celsius": 400, "log10_per_second": {"r²SCAN+rVV10": 3.1, "HSE06-D3(BJ)": 0.2, "rev-vdW-DF2": 3.1, "RPBE": null}, "spread_in_decades": 2.9}]}, {"of": "Backwards from the path's end over saddle 1. The molecule can desorb instead, so this doesn't rank gases by how readily they react. In rev-vdW-DF2 and RPBE another saddle or minimum gives a larger rise, so there the step is probably slower.", "rates": [{"celsius": 100, "log10_per_second": {"r²SCAN+rVV10": -49.1, "HSE06-D3(BJ)": -54.9, "rev-vdW-DF2": -46.9, "RPBE": null}, "spread_in_decades": 8.0}, {"celsius": 200, "log10_per_second": {"r²SCAN+rVV10": -36.7, "HSE06-D3(BJ)": -41.3, "rev-vdW-DF2": -34.9, "RPBE": null}, "spread_in_decades": 6.4}, {"celsius": 300, "log10_per_second": {"r²SCAN+rVV10": -28.6, "HSE06-D3(BJ)": -32.4, "rev-vdW-DF2": -27.1, "RPBE": null}, "spread_in_decades": 5.3}, {"celsius": 400, "log10_per_second": {"r²SCAN+rVV10": null, "HSE06-D3(BJ)": -26.1, "rev-vdW-DF2": null, "RPBE": null}}]}]}, "notes": ["HSE06-D3(BJ)'s exact exchange is on VASP's coarser grid (PRECFOCK = Fast). "], "states": {"about": "All of these are r²SCAN+rVV10's, unless a key names another method. An atom's number is its place in the cell, and a bonded neighbour is any atom within about 1.3 times the sum of the covalent radii, which at a saddle can be a mere contact. Energies count from the surface before the step, with any arriving gas far away. An imaginary wavenumber is from DFT's curvature along a direction that the optimiser's model gave, so its size is roughly a lower limit. Stiff vibrations are the harmonic ones above 1300 cm⁻¹, of the atoms around the reacting bonds alone. An atom's moment is that within its Voronoi cell. A slab's gap and edges are those of the whole thin slab at its k-points, surface states and underside included, so they aren't the material's own. Where a molecule has no bound empty level, its LUMO is a state of its box. The dipole is the whole cell's, and is positive where its positive end is on top. Bader's charges are from VASP's smooth valence density, in basins that critic2 found, and in tests lay up to 0.23 e from those of our DFT code (about 6% of Si's, and 10% of H's). Bader's charges are left out where their basins were doubtful, and on a slab with covalent bonds between like atoms, where their signs can mislead. Hirshfeld's are on another scale, and are usually several times smaller. ", "in_order": [{"state": "the surface before the step", "is": "a minimum", "lengths_Å": {"Al154–C156": 2.01}, "bonded_neighbours_Å": {"Al154": "O114 1.78, O128 1.88, C163 2.00, C156 2.01", "C156": "H161 1.10, H160 1.10, C155 1.54, Al154 2.01"}, "bader_charges_e": {"Al154": 2.37, "C156": -0.59}, "hirshfeld_charges_e": {"Al154": 0.46, "C156": -0.2}, "gap_eV": {"r²SCAN+rVV10": 4.54, "HSE06-D3(BJ)": 5.08}, "band_edges_from_the_vacuum_eV": {"r²SCAN+rVV10": {"highest_filled": -5.44, "lowest_empty": -0.9}, "HSE06-D3(BJ)": {"highest_filled": -6.02, "lowest_empty": -0.94}}, "dipole_e_Å": 0.4}, {"state": "the arriving gas", "is": "a molecule of N₂O", "lengths_Å": {"O171–N170": 1.18}, "stiff_vibrations_per_cm": [1355, 2382], "bonded_neighbours_Å": {"N170": "N169 1.13, O171 1.18", "O171": "N170 1.18"}, "bader_charges_e": {"N170": 0.11, "O171": -0.4}, "hirshfeld_charges_e": {"N170": 0.21, "O171": -0.12}, "homo_lumo_gap_eV": {"r²SCAN+rVV10": 7.38, "HSE06-D3(BJ)": 8.59}}, {"state": "the adsorbed complex", "is": "a minimum off the path, the lowest that was found with the gas whole, which may lie at another site", "energy_eV": -0.37, "lengths_Å": {"O171–N170": 1.18, "O171–H142": 2.22, "O171–H136": 2.37}, "bonded_neighbours_Å": {"H136": "O116 0.96", "H142": "O123 0.96", "N170": "N169 1.13, O171 1.18", "O171": "N170 1.18"}, "bader_charges_e": {"H136": 0.64, "H142": 0.64, "N170": 0.13, "O171": -0.43, "sum over the atoms from the gas": -0.01}, "hirshfeld_charges_e": {"H136": 0.14, "H142": 0.13, "N170": 0.23, "O171": -0.07}, "gap_eV": {"r²SCAN+rVV10": 3.69, "HSE06-D3(BJ)": 4.75}, "dipole_e_Å": 0.42}, {"state": "the path's start", "is": "a minimum", "energy_eV": -0.2, "lengths_Å": {"Al154–O171": 4.08, "C156–O171": 3.59, "Al154–C156": 1.99, "O171–N170": 1.18}}, {"state": "saddle 1", "is": "a saddle", "energy_eV": 0.84, "lengths_Å": {"Al154–O171": 2.0, "C156–O171": 2.66, "Al154–C156": 2.23, "O171–N170": 1.32}, "angles_deg": {"C156–Al154–O171": 78, "N170–O171–Al154": 117, "Al154–C156–O171": 47, "N170–O171–C156": 149}, "imaginary_wavenumber_per_cm": 332, "bonded_neighbours_Å": {"Al154": "O114 1.80, O128 1.98, O171 2.00, O121 2.13, C163 2.02, C156 2.23", "C156": "H161 1.09, H160 1.10, C155 1.49, Al154 2.23", "N170": "N169 1.16, O171 1.32", "O171": "N170 1.32, Al154 2.00"}, "bader_charges_e": {"Al154": 2.41, "C156": -0.3, "N170": 0.07, "O171": -0.69}, "hirshfeld_charges_e": {"Al154": 0.41, "C156": -0.09, "N170": 0.1, "O171": -0.14}, "moments_muB": {"cell": 0.0, "C156": 0.41, "N169": -0.36, "N170": -0.17}, "gap_eV": {"r²SCAN+rVV10": 0.87, "HSE06-D3(BJ)": 1.38}, "dipole_e_Å": 0.13, "other_bonds_since_the_reactants": "O121–Al154 formed"}, {"state": "intermediate 1", "is": "a minimum", "energy_eV": 0.76, "lengths_Å": {"Al154–O171": 1.91, "C156–O171": 2.83, "Al154–C156": 2.56, "O171–N170": 1.38}, "other_bonds_since_the_reactants": "O121–Al154 formed"}, {"state": "saddle 2", "is": "a saddle", "energy_eV": 0.78, "lengths_Å": {"Al154–O171": 1.88, "C156–O171": 2.62, "Al154–C156": 2.52, "O171–N170": 1.48}, "angles_deg": {"C156–Al154–O171": 72, "N170–O171–Al154": 115, "Al154–C156–O171": 43, "N170–O171–C156": 152}, "imaginary_wavenumber_per_cm": 363, "bonded_neighbours_Å": {"Al154": "O114 1.81, O171 1.88, O128 1.92, O121 2.17, C163 2.01, C156 2.52", "C156": "H161 1.08, H160 1.09, C155 1.48, Al154 2.52", "N170": "N169 1.15, O171 1.48", "O171": "N170 1.48, Al154 1.88"}, "bader_charges_e": {"Al154": 2.42, "C156": -0.07, "N170": 0.01, "O171": -0.81}, "hirshfeld_charges_e": {"Al154": 0.42, "C156": -0.03, "N170": 0.05, "O171": -0.23}, "moments_muB": {"cell": 0.0, "C156": 0.59, "N169": -0.44, "O171": -0.24, "N170": -0.14}, "gap_eV": {"r²SCAN+rVV10": 1.94, "HSE06-D3(BJ)": 3.13}, "dipole_e_Å": 0.12, "other_bonds_since_the_reactants": "O121–Al154 formed"}, {"state": "the path's end", "is": "a minimum", "energy_eV": -3.62, "lengths_Å": {"Al154–O171": 1.76, "C156–O171": 1.4, "Al154–C156": 2.85, "O171–N170": 3.48}, "bonded_neighbours_Å": {"Al154": "O171 1.76, O114 1.79, O128 1.95, O121 2.20, C163 2.01", "C156": "H160 1.10, H161 1.10, O171 1.40, C155 1.52", "N170": "N169 1.10", "O171": "C156 1.40, Al154 1.76"}, "bader_charges_e": {"Al154": 2.44, "C156": 0.58, "N170": -0.05, "O171": -1.37}, "hirshfeld_charges_e": {"Al154": 0.47, "C156": 0.0, "N170": 0.05, "O171": -0.3}, "gap_eV": {"r²SCAN+rVV10": 2.93, "HSE06-D3(BJ)": 4.26}, "dipole_e_Å": 0.2, "other_bonds_since_the_reactants": "O121–Al154 formed"}, {"state": "the surface after the step", "is": "a minimum", "lengths_Å": {"Al154–O171": 1.75, "C156–O171": 1.4, "Al154–C156": 2.85}, "bonded_neighbours_Å": {"Al154": "O171 1.75, O114 1.79, O128 1.95, O121 2.21, C163 2.01", "C156": "H160 1.10, H161 1.10, O171 1.40, C155 1.52", "O171": "C156 1.40, Al154 1.75"}, "bader_charges_e": {"Al154": 2.44, "C156": 0.58, "O171": -1.37}, "hirshfeld_charges_e": {"Al154": 0.48, "C156": 0.0, "O171": -0.3}, "gap_eV": {"r²SCAN+rVV10": 4.09, "HSE06-D3(BJ)": 4.73}, "band_edges_from_the_vacuum_eV": {"r²SCAN+rVV10": {"highest_filled": -5.2, "lowest_empty": -1.11}, "HSE06-D3(BJ)": {"highest_filled": -5.86, "lowest_empty": -1.13}}, "dipole_e_Å": 0.18, "other_bonds_since_the_reactants": "O121–Al154 formed"}, {"state": "the leaving gas", "is": "a molecule of N₂", "stiff_vibrations_per_cm": [2479], "bonded_neighbours_Å": {"N170": "N169 1.10"}, "hirshfeld_charges_e": {"N170": 0.0}, "homo_lumo_gap_eV": {"r²SCAN+rVV10": 9.08, "HSE06-D3(BJ)": 10.75}}]}, "structures": {"about": "Positions in Å of the reacting groups and the atoms that hold them, with the vacuum along +z. The slab is periodic in its plane, so two bonded atoms may be printed a cell apart. The minima and saddles are r²SCAN+rVV10's.", "the path's start": "O114 1.64 6.59 12.64; O121 0.72 4.30 12.56; O128 3.27 4.62 12.79; Al154 2.19 5.62 14.04; C155 -0.28 4.16 15.38; C156 1.06 4.88 15.51; H160 0.93 5.76 16.15; H161 1.74 4.25 16.11; C163 3.60 6.47 15.23; N169 5.02 3.34 15.67; N170 4.11 2.67 15.62; O171 3.16 1.97 15.56", "saddle 1": "O114 1.60 6.58 12.60; O121 0.72 4.34 12.66; O128 3.21 4.66 12.68; Al154 1.96 5.47 13.98; C155 -0.88 4.93 15.53; C156 0.30 5.84 15.43; H160 0.11 6.81 14.94; H161 0.89 5.94 16.33; C163 3.28 6.34 15.24; N169 4.17 3.38 15.35; N170 3.04 3.15 15.24; O171 1.89 3.76 15.01", "saddle 2": "O114 1.61 6.57 12.62; O121 0.72 4.34 12.64; O128 3.24 4.66 12.68; Al154 2.04 5.43 13.96; C155 -1.08 4.96 15.60; C156 0.10 5.86 15.51; H160 0.05 6.72 14.84; H161 0.76 5.94 16.36; C163 3.19 6.41 15.30; N169 4.05 3.40 15.30; N170 2.95 3.08 15.29; O171 1.74 3.88 14.99", "the path's end": "O114 1.60 6.57 12.60; O121 0.75 4.31 12.54; O128 3.22 4.62 12.74; Al154 1.96 5.47 13.96; C155 -0.74 4.56 16.80; C156 0.72 4.72 16.42; H160 1.08 5.69 16.79; H161 1.32 3.95 16.93; C163 3.27 6.29 15.25; N169 4.39 3.04 15.89; N170 3.53 2.43 15.57; O171 0.86 4.61 15.03"}, "run_times": ["search for the lowest product with the learned potential PET-MAD and D3(BJ), 2 runs (171 to 176 atoms): 699 to 708 s each on 16 vCPUs (AMD EPYC, AMD EPYC 9755).", "first guesses at the step's saddles with the learned potential PET-MAD and D3(BJ), 2 runs (171 to 176 atoms): 610 to 779 s each on 16 vCPUs (AMD EPYC).", "relaxations with a learned potential, and not DFT, 3 runs (168 to 171 atoms): 41 to 60 s each on one shared H100.", "checks of the proposed structures with the learned potential PET-MAD and D3(BJ), 3 runs (171 to 176 atoms): 44 to 527 s each on 8 vCPUs (AMD EPYC, AMD EPYC 9845).", "r²SCAN+rVV10 relaxation in VASP, with the learned potential PET-MAD choosing the steps (154 atoms): 700 s on 16 vCPUs (AMD EPYC).", "r²SCAN+rVV10 single point in VASP, after a rough start in RPBE, 31 runs (154 to 171 atoms): 286 to 9,937 s each on 32 vCPUs (AMD EPYC, Intel Xeon).", "r²SCAN+rVV10 relaxation of a molecule in VASP, with the learned potential PET-MAD choosing the steps, 3 runs (3 to 22 atoms): 86 to 2,821 s each on 8 vCPUs (AMD EPYC).", "r²SCAN+rVV10 single point of a molecule in VASP, after a rough start in RPBE, 5 runs (2 to 22 atoms): 32 to 206 s each on 8 vCPUs (AMD EPYC, Intel Xeon).", "r²SCAN+rVV10 relaxation in VASP, with the learned potential PET-MAD choosing the steps, 10 runs (168 to 171 atoms): 228 to 1,252 s each on 32 vCPUs (AMD EPYC, Intel Xeon).", "relaxations with the learned potential PET-MAD and D3(BJ) (168 atoms): 318 s on 16 vCPUs (AMD EPYC).", "search for the step's paths with the learned potential PET-MAD and D3(BJ) (171 atoms): 7,686 s on 16 vCPUs (Intel Xeon).", "searches for saddles and their ends with a learned potential, and not DFT, 3 runs (171 atoms): 18 to 403 s each on one shared H100.", "turning groups about their bonds, with no energies: 3 s on 4 vCPUs (AMD EPYC).", "r²SCAN+rVV10 search for saddles and their ends in VASP, with the learned potential PET-MAD choosing the steps, 3 runs (171 atoms): 17,916 to 87,936 s each on 32 vCPUs (AMD EPYC).", "r²SCAN+rVV10 relaxation in VASP, by a preconditioned L-BFGS, 5 runs (169 atoms): 1,280 to 2,750 s each on 32 vCPUs (AMD EPYC, Intel Xeon).", "r²SCAN+rVV10 relaxation of a molecule in VASP, by a preconditioned L-BFGS (2 atoms): 89 s on 8 vCPUs (AMD EPYC).", "rev-vdW-DF2 single point in VASP, after a rough start in RPBE, 7 runs (168 to 171 atoms): 306 to 804 s each on 16 vCPUs (AMD EPYC, Intel Xeon).", "RPBE single point in VASP, after a rough start in RPBE, 7 runs (168 to 171 atoms): 239 to 621 s each on 16 vCPUs (AMD EPYC, Intel Xeon).", "HSE06-D3(BJ) single point in VASP, after a rough start in RPBE, 7 runs (168 to 171 atoms): 812 to 7,183 s each on 32 vCPUs (AMD EPYC, Intel Xeon).", "rev-vdW-DF2 single point of a molecule in VASP, after a rough start in RPBE, 2 runs (2 to 3 atoms): 33 s each on 8 vCPUs (AMD EPYC, Intel Xeon).", "RPBE single point of a molecule in VASP, after a rough start in RPBE, 2 runs (2 to 3 atoms): 13 to 21 s each on 8 vCPUs (Intel Xeon).", "HSE06-D3(BJ) single point of a molecule in VASP, after a rough start in RPBE, 2 runs (2 to 3 atoms): 20 to 31 s each on 8 vCPUs (AMD EPYC, Intel Xeon).", "r²SCAN+rVV10 force constants by finite differences in VASP, 6 runs (168 to 171 atoms): 5,607 to 41,651 s each on 32 vCPUs (AMD EPYC, Intel Xeon).", "r²SCAN+rVV10 force constants by finite differences in VASP, 2 runs (2 to 3 atoms): 265 to 437 s each on 8 vCPUs (Intel Xeon)."]}